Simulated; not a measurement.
{"formula": "C7H7NO6Sr", "space_group": "P-1", "property": "band gap under pressure", "method": {"name": "r²SCAN+rVV10, from cells of slightly less and more volume with the shape and atoms relaxed, at 0 K", "program": "dft", "known_error": "In our tests of r²SCAN on nine mostly stiff crystals without moments, the gap's dE/d ln V was on average 1.0 eV from the measured one and its dE/dP 7 meV per GPa, though a soft crystal's error per GPa can be many times that."}, "notes": ["Its molecules, chains or layers are only weakly bound to one another, so the modulus, and any slope per GPa, is rough.", "The remaining notes are on the crystal's structure and ground state.", "The gap in r²SCAN+rVV10 is typically 20 to 30% too narrow, by our tests."], "structure": {"cell": {"a": 7.656, "b": 7.966, "c": 8.036, "alpha": 88.43, "beta": 71.37, "gamma": 72.68}, "sites": [["Sr", "2i", 0.1929, 0.151, 0.369], ["C", "2i", 0.1304, 0.872, 0.1738], ["C", "2i", 0.1762, 0.6948, 0.0844], ["C", "2i", 0.1825, 0.6757, 0.9114], ["C", "2i", 0.2108, 0.4854, 0.6554], ["C", "2i", 0.211, 0.5436, 0.1752], ["C", "2i", 0.2239, 0.5077, 0.8353], ["C", "2i", 0.2608, 0.3639, 0.9358], ["O", "2i", 0.0275, 0.9023, 0.3335], ["O", "2i", 0.1325, 0.6229, 0.5915], ["O", "2i", 0.201, 0.9846, 0.0864], ["O", "2i", 0.2743, 0.3331, 0.5788], ["O", "2i", 0.3518, 0.8509, 0.4703], ["O", "2i", 0.4445, 0.9351, 0.7574], ["N", "2i", 0.2533, 0.3809, 0.1033], ["H", "2i", 0.1478, 0.7902, 0.8385], ["H", "2i", 0.2021, 0.5553, 0.3124], ["H", "2i", 0.2924, 0.2313, 0.8803], ["H", "2i", 0.2794, 0.7664, 0.5071], ["H", "2i", 0.3558, 0.9411, 0.8785], ["H", "2i", 0.3782, 0.9192, 0.6766], ["H", "2i", 0.4899, 0.7836, 0.4284]], "relaxed_in": "r²SCAN+rVV10", "starting_structure": "a measured one from the Crystallography Open Database"}, "values": {"gap_slope_with_pressure_meV_per_GPa": -49.3, "gap_slope_with_log_volume_eV": 1.3, "least_direct_gap_slope_with_log_volume_eV": 1.15, "hydrostatic_bulk_modulus_GPa": 26.3}, "ground_state": {"method": "r²SCAN+rVV10", "program": "dft", "energy_above_hull_meV_per_atom": 145, "band_gap_eV": 3.67, "magnetic_order": "none"}, "notes_on_the_results": {"notes": ["With 2% less and more volume (steps of 0.02 in ln V), and the shape and atoms relaxed, the pressure changes by +0.54 and −0.51 GPa, which is a bulk modulus of 26.3 GPa. Each 1% of volume changes a by 0.76%, b by 0.15% and c by 0.21%, and the angles too.", "The r²SCAN+rVV10 gap changes by −23 meV when squeezed and by +29 meV when stretched, so dE/d ln V is 1.30 eV and dE/dP is −49.3 meV per GPa.", "The least direct gap changes by −20 meV when squeezed and by +26 meV when stretched, so its dE/d ln V is 1.15 eV and its dE/dP is −43.8 meV per GPa."]}, "run_times": {"this_property": ["r²SCAN+rVV10 relaxation in a fixed cell, 11 runs (44 atoms, 96 k-points): from 27 s (1 step) to 94 s (8 steps) on 16 vCPUs, summing to 12 min.", "r²SCAN+rVV10 single point with band energies, 3 runs (44 atoms, 3×3×3 k-mesh, bands at 49 k-points): 15 to 16 s each on 16 vCPUs (AMD EPYC), summing to 46 s.", "Together these used 3.3 vCPU-hours."]}}